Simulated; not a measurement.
{"formula": "NaCdPS4", "space_group": "I-4", "property": "band gap", "method": {"name": "HSE06, without phonons or spin–orbit coupling, but for the values that name the coupling", "program": "dft", "known_error": "In our tests on crystals other than halides to which it gave 4 to 6 eV, HSE06 missed 14 measured band gaps by 0.4 eV on average, nearly always too narrow, and 28 edges of absorption by as much, either way."}, "notes": ["HSE06's band edges were sought on its k-mesh, at points where the ground state's bands lie at or near their edges, and where its own levels pointed to a narrower gap. So a place that symmetry doesn't fix is usually taken from those bands, and is only rough.", "Coordinates of k are in the reciprocal axes of the conventional cell."], "structure": {"cell": {"a": 6.395, "c": 8.912}, "sites": [["Na", "2a", 0, 0, 0], ["Cd", "2b", 0, 0, 0.5], ["P", "2c", 0, 0.5, 0.25], ["S", "8g", 0.1873, 0.2916, 0.3618]], "relaxed_in": "r²SCAN+rVV10", "starting_structure": "a calculated one from the Alexandria database"}, "values": {"band_gap_eV": 4.01, "gap_type": "indirect", "valence_top_at": "zone-boundary point k = (0.5, 0.5, 0)", "conduction_bottom_at": "Γ", "least_direct_gap_eV": 4.36, "least_direct_gap_at": "near k = (0.14, 0, 1)", "band_gap_with_spin_orbit_eV": 4.01}, "ground_state": {"method": "r²SCAN+rVV10", "program": "dft", "energy_above_hull_meV_per_atom": 44, "band_gap_eV": 3.3, "magnetic_order": "none"}, "notes_on_the_results": {"notes": ["Spin–orbit coupling doesn't change the gap in r²SCAN on this structure, and so is taken not to change HSE06's."]}, "run_times": {"this_property": ["HSE06 single point with band energies (7 atoms, 3×3×3 k-mesh, bands at 6 k-points): 14 s on 16 vCPUs (Intel Xeon).", "r²SCAN single point, 2 runs (7 atoms): 12 s (4×4×4 k-mesh) and 15 s (192 k-points) on 4 vCPUs (Intel Xeon).", "r²SCAN single point with band energies, 2 runs (7 atoms, 4×4×4 k-mesh): 19 s (bands at 75 k-points) and 20 s (bands at 52 k-points) on 4 vCPUs (Intel Xeon).", "r²SCAN+SOC single point with band energies (7 atoms, 4×4×4 k-mesh, with a search for the band edges over many further k-points): 14 s on 16 vCPUs (Intel Xeon).", "Together these used 12 vCPU-minutes.", "Of these, the runs added for a study of the band edges with spin–orbit coupling (methods run: r²SCAN, r²SCAN+SOC) used 8.1 vCPU-minutes.", "A calculation may also rest on runs that weren't added for it."]}}